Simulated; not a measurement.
{"formula": "C16H32CuN14O6", "space_group": "P-1", "property": "band gap", "method": {"name": "HSE06, without phonons or spin–orbit coupling", "program": "dft", "known_error": "In our tests on nine magnetic oxides of copper, HSE06's gap was always wider than the measured one, by 1.4 eV on average."}, "notes": ["The least direct gap is taken within one spin.", "Excitations within a partly filled d shell can absorb light far below this gap.", "Coordinates of k are in the reciprocal axes of the conventional cell.", "The remaining notes are on the crystal's structure and ground state.", "r²SCAN+rVV10 can choose the wrong magnetic order, or give one to a crystal that really has none."], "caution": "The crystal's structure or ground state is in some doubt; see the notes after the results.", "values": {"band_gap_eV": 4.07, "gap_type": "between opposite spins", "valence_top_at": "zone-boundary point k = (0.5, −0.5, 0)", "conduction_bottom_at": "zone-boundary point k = (0, 0, 0.5)", "least_direct_gap_eV": 4.17, "least_direct_gap_at": "zone-boundary point k = (0.5, 0, 0)", "sizes_of_the_largest_moments_within_atomic_spheres_μB": {"Cu": 0.7}}, "structure": {"cell": {"a": 7.432, "b": 8.127, "c": 10.777, "alpha": 109.11, "beta": 97.02, "gamma": 97.59}, "sites": [["Cu", "1a", 0, 0, 0], ["C", "2i", 0.1221, 0.664, 0.3702], ["C", "2i", 0.1247, 0.8544, 0.6026], ["C", "2i", 0.1686, 0.7015, 0.9775], ["C", "2i", 0.1835, 0.0302, 0.6958], ["C", "2i", 0.265, 0.9719, 0.4419], ["C", "2i", 0.2756, 0.1647, 0.6617], ["C", "2i", 0.3252, 0.859, 0.021], ["C", "2i", 0.3933, 0.2846, 0.4973], ["O", "2i", 0.0436, 0.7266, 0.6236], ["O", "2i", 0.304, 0.9396, 0.33], ["O", "2i", 0.3883, 0.3976, 0.1402], ["N", "2i", 0.0141, 0.7446, 0.9015], ["N", "2i", 0.1719, 0.8374, 0.4769], ["N", "2i", 0.1709, 0.1001, 0.8266], ["N", "2i", 0.2543, 0.0175, 0.094], ["N", "2i", 0.2519, 0.267, 0.8674], ["N", "2i", 0.3113, 0.1394, 0.5359], ["N", "2i", 0.3185, 0.3121, 0.7687], ["H", "2i", 0.033, 0.674, 0.2858], ["H", "2i", 0.039, 0.7369, 0.8085], ["H", "2i", 0.0508, 0.5718, 0.4093], ["H", "2i", 0.1072, 0.3394, 0.1123], ["H", "2i", 0.1232, 0.6819, 0.0652], ["H", "2i", 0.2125, 0.5811, 0.919], ["H", "2i", 0.2453, 0.6194, 0.3359], ["H", "2i", 0.251, 0.0184, 0.1888], ["H", "2i", 0.2903, 0.3131, 0.4297], ["H", "2i", 0.3366, 0.133, 0.1025], ["H", "2i", 0.3533, 0.3732, 0.044], ["H", "2i", 0.3693, 0.8774, 0.9326], ["H", "2i", 0.4428, 0.8379, 0.0817], ["H", "2i", 0.4401, 0.4002, 0.5875], ["H", "2i", 0.494, 0.4964, 0.1725], ["H", "2i", 0.5089, 0.2486, 0.4476]], "relaxed_in": "r²SCAN+rVV10", "starting_structure": "a measured one from the Crystallography Open Database"}, "ground_state": {"method": "r²SCAN+rVV10", "program": "dft", "energy_above_hull_meV_per_atom": 162, "band_gap_eV": 1.85, "magnetic_order": "ferromagnetic", "kind_of_order_is_decided_in_this_method": false}, "notes_on_the_results": {"notes": ["The valence top is in the majority spin, and the conduction bottom in the other.", "The remaining notes are on the crystal's structure and ground state.", "The magnetic order is undecided, since the lowest states are too close to rank with confidence. The spins lie 7.4 Å or more apart and hardly couple, so they would be paramagnetic at all but the lowest temperatures."]}, "run_times": {"this_property": ["HSE06 single point with band energies (69 atoms, 12 k-points, bands at 4 k-points, spin-polarised): 53 s on 32 vCPUs (Intel Xeon)."]}}